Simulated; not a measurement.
{"formula": "NiFeIrO6", "space_group": "P-31c", "property": "band gap", "method": {"name": "HSE06, without phonons or spin–orbit coupling", "program": "dft", "known_error": "In our tests HSE06 and r²SCAN disagreed on which magnets are half-metals, as on Co₂MnSi and Co₂FeSi, and we have no test of one spin's gap against measurement."}, "notes": ["HSE06 exaggerates a metal's splitting of the spins, and can make a half-metal of one that really has no such gap, or no moments.", "The calculation keeps the crystal's symmetry, so it could miss a gap that needs orbitals or charges to order, or atoms to pair.", "Spin–orbit coupling, which is left out, can open a gap in a partly filled 4d or 5d shell.", "An atomic sphere holds only a third to three quarters of a 4d or 5d ion's spin.", "The remaining notes are on the crystal's structure and ground state.", "The magnetic orders were compared without spin–orbit coupling, which is strong on Ir, and can change which is lowest.", "r²SCAN+U can choose the wrong magnetic order, or give one to a crystal that really has none."], "caution": "The crystal's structure or ground state is in some doubt; see the notes after the results.", "structure": {"cell": {"a": 5.008, "c": 8.592}, "sites": [["Ni", "2b", 0, 0, 0], ["Fe", "2c", "1/3", "2/3", 0.25], ["Ir", "2d", "2/3", "1/3", 0.25], ["O", "12i", 0.0115, 0.3529, 0.6275]], "relaxed_in": "r²SCAN+U (U = 2.4 eV on Ni and 2.5 eV on Fe)", "starting_structure": "a calculated one from the Alexandria database"}, "values": {"band_gap_eV": 0.0, "gap_of_one_spin_eV": 0.92, "sizes_of_the_largest_moments_within_atomic_spheres_μB": {"Fe": 3.91, "Ni": 1.64, "Ir": 0.83, "O": 0.19}}, "ground_state": {"method": "r²SCAN+U", "program": "dft", "energy_above_hull_meV_per_atom": 139, "band_gap_eV": 0.0, "band_gap_with_spin_orbit_eV": 0.0, "magnetic_order": "ferrimagnetic"}, "notes_on_the_results": {"notes": ["It is a half-metal in HSE06: the minority spin has a gap of 0.92 eV, with the Fermi level about 0.5 eV above the gap's lower edge.", "In r²SCAN+U it isn't a half-metal.", "The remaining notes are on the crystal's structure and ground state.", "The crystal comes out as a metal with its U, which suits insulators: a U favours moments, and an order of charges or orbitals that would open a gap can be missed."]}, "run_times": {"this_property": ["HSE06 single point with band energies, 2 runs (18 atoms, 81 k-points, bands at 8 k-points, spin-polarised): 2.5 to 4.4 min each on 16 vCPUs (Intel Xeon).", "PBEsol+U single point, 2 runs (18 atoms, 18 k-points, spin-polarised): 12 to 14 s each on 4 vCPUs (Intel Xeon).", "PBEsol+U search for the lowest filling of the orbitals (18 atoms, 18 k-points, spin-polarised, light settings): 3.0 min on 4 vCPUs (Intel Xeon).", "Together these used 2.1 vCPU-hours."]}}